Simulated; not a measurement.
{"formula": "Mg14ZnVO16", "space_group": "Pmmm", "property": "magnetic ground state among collinear orders", "method": {"name": "r²SCAN+U (U = 1 eV on V)", "program": "dft", "known_error": "On oxides and halides with a U in our tests, it told rightly whether a magnet has a net moment or is an antiferromagnet in 158 of 184, missed measured ordered moments by 0.3 μB on average, and gave an order to 10 of 11 that really have none. Its competing phases and elements may have used any of our builds. Put on one zero, their energies agreed within 0.13 meV per atom in nine of ten, but about one magnetic run in fifty ended in another state."}, "notes": ["The moments are spins alone, and a site's is that within a sphere whose radius is about 0.4 of its atom's shortest bond.", "In our tests on oxides, the gap in r²SCAN with a U missed measured ones by 0.5 eV on average, and was about as often too wide as too narrow."], "caution": "Some of these results are doubtful; see the notes after them.", "structure": {"cell": {"a": 4.219, "b": 8.438, "c": 8.438}, "sites": [["Mg", "1a", 0, 0, 0], ["Mg", "1c", 0, 0, 0.5], ["Mg", "2o", 0.5, 0.25, 0], ["Mg", "2p", 0.5, 0.2492, 0.5], ["Mg", "2s", 0.5, 0, 0.2499], ["Mg", "2t", 0.5, 0.5, 0.2489], ["Mg", "4u", 0, 0.2496, 0.2494], ["Zn", "1e", 0, 0.5, 0], ["V", "1g", 0, 0.5, 0.5], ["O", "1b", 0.5, 0, 0], ["O", "1d", 0.5, 0, 0.5], ["O", "1f", 0.5, 0.5, 0], ["O", "1h", 0.5, 0.5, 0.5], ["O", "2m", 0, 0.2461, 0], ["O", "2n", 0, 0.2451, 0.5], ["O", "2q", 0, 0, 0.2498], ["O", "2r", 0, 0.5, 0.2473], ["O", "4v", 0.5, 0.2507, 0.25]], "relaxed_in": "r²SCAN+U (U = 1 eV on V)", "starting_structure": "a calculated one from the Materials Project"}, "values": {"magnetic_order": "antiferromagnetic", "kind_of_order_is_decided_in_this_method": true, "net_moment_μB_per_formula_unit": 0.0, "site_moments_μB": {"V": [2.19, -2.19]}, "list_of_orders": [{"order": "the ground state's order (spins opposed in all of the V–V pairs at 4.22 Å and half at 8.44 Å)", "energy_meV_per_magnetic_atom": -40}, {"order": "spins opposed in all of the V–V pairs at 4.22 Å and all at 8.44 Å", "energy_meV_per_magnetic_atom": -40}, {"order": "spins opposed in all of the V–V pairs at 4.22 Å and none at 8.44 Å", "energy_meV_per_magnetic_atom": -40}, {"order": "parallel spins", "energy_meV_per_magnetic_atom": 0}]}, "ground_state": {"method": "r²SCAN+U", "program": "dft", "energy_above_hull_meV_per_atom": 26}, "notes_on_the_results": {"notes": ["By their coarse meshes of k-points, the list's energies can be several meV off.", "Spins are opposed in all of the V–V pairs at 4.22 Å. The spins form alternating (101) layers, 3.8 Å apart. The pairs that O bridges at over 140° are V–O–V at 4.22 Å (180°), all opposed.", "This is the lowest state found from nine collinear starts. The list's distances and energies, per V, are from rougher runs with fewer k-points, on the structure relaxed from parallel spins. With the two compared states relaxed and with the full k-points, this state lies 40 meV per V below parallel spins. The list leaves out further states, from 0.0 up."]}}